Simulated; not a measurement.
{"title": "ClF₃ breaking its Cl–F bond, on bare Nb(110)", "sort": "an etchant's dissociation", "process": "chemical etching, by neutral molecules or atoms in a vacuum, with no ions, light or solvent", "equation": "the surface + ClF₃(g) → Cl (on 3 Nb) + 3 F (each on 3 Nb)", "notation": "A star marks an atom that is bound to the rest of the solid, a dot a dangling bond, and (g) one molecule or atom in the gas.", "surface": "bare Nb(110).", "molecules": ["ClF₃, chlorine trifluoride"], "series": [{"series": "A molecule breaks one of its bonds on a bare surface (the surface: bare Nb(110))", "what_changes": "the etchant", "here": "ClF₃"}, {"series": "A molecule breaks one of its bonds on a bare surface (the etchant: ClF₃)", "what_changes": "the surface and its site", "here": "bare Nb(110)"}], "method": {"slab": "The slab was cut from the bulk crystal, with 4 atomic layers. The lowest 2 are held at the bulk's places. For this record DFT relaxed all but the 32 held atoms of the slab's 64 (Nb₆₄), in a periodic cell of 11.41 by 11.41 Å at 109° (1.23 nm²) that is 25 Å high.", "dft": "Plane-wave PAW DFT, with a cutoff of 570 eV (around which the plane waves fade out), a 3×3 mesh of k-points centred on Γ, Gaussian smearing of 0.2 eV and a dipole correction. Each gas is one molecule in a box, at the same cutoff. Structures were converged on r²SCAN+rVV10's own forces, to 0.03 eV/Å unless a doubt says otherwise, by our optimiser, in which a learned potential only chooses the next point. Each energy is then a single point with a search for lower electronic states, magnetic ones included. The values in rev-vdW-DF2 and RPBE are such single points on r²SCAN+rVV10's structures, and not those methods' own minima or saddles. RPBE has no dispersion term, so can put a state that dispersion binds, as it does a large adsorbed molecule, far too high.", "search": "Paths were searched with the potential PET-MAD (PET-MAD-S 1.6, learned from r²SCAN without spin), with D3(BJ) added. From 6 choices of reacting atoms it relaxed 80 poses with the bonds half made, tried to climb from 0 of them to saddles, and drove the bonds from 10 other starts, and found 10 paths, repeats included. The choices were of these sorts: with only F drawn to Nb; with F drawn to Nb and Cl to Nb. One of the lowest paths was then tried in DFT. A lower path, or another reaction altogether, may exist. Any barrier between the gas and the path's start wasn't searched for in DFT. Beside those counts, a second search from 20 new starts, with another learned potential, offered DFT no further path. The lowest product was sought from poses of the whole gas, and then by 821 relaxations in another learned potential, with the fragments set down at random sites or as in like cases' products. DFT relaxed 1 of the forms that those searches gave. The times that are listed leave out those searches' runs on the potentials.", "zero_point_terms": "They are harmonic, from the vibrations of 5 atoms at and around the reacting bonds, with all the others held."}, "known_errors": ["This sort of step hasn't been checked against measurements. Where 17 saddles from the same search were set against experiments, mostly for small molecules on silicon and metals, r²SCAN+rVV10's energy from the gas was off by 0.38 eV on average (70% of their mean size), and too low in 16. In a related check of 14 measured bonds of H, O, Cl and I atoms to metals, r²SCAN+rVV10 overbound by a mean 12% (28% in the four with a halogen), where RPBE erred by 5%.", "In a random 44 steps with a whole barrier, a harder search from another seed moved that by a mean 0.04 eV (3%), and lowered no highest saddle by over 0.05 eV, but in two it found only a barrier 0.3 or 0.5 eV (5 or 48%) higher. Of eight with a partial or stray path, it lowered one by 1.05 eV (75% of those barriers' mean). Of 11 with no barrier, it gave a saddle in one. ", "Energies are electronic ones, extrapolated to no smearing, with no zero-point, thermal or entropy terms and no spin–orbit coupling. They hold for this slab and coverage, and the slab's size wasn't varied for this case."], "doubts": ["Some of these results are doubtful; see the notes after them."], "reacting_bonds": {"mechanism_searched": "One Cl–F bond parts. The halves were drawn towards open atoms of the surface, but are free to end anywhere, or to part further.", "site_and_mechanism": "with only F drawn to Nb", "bonds_to_break": ["F67–Cl65"], "pairs_that_the_search_drew_together": ["Nb49–F67"]}, "outcome": "No barrier was found along this path. DFT followed it downhill to the reacted state. It starts 0.35 eV below the reactants apart, with the gas's nearest atom 3.6 Å from one of the surface's. The lowest product found with the same fragments as the path's end is another form of Cl (on 3 Nb) + 3 F (each on 3 Nb). A separate search gave no usable product with just one of the gas's bonds parted.", "values": [{"quantity": "barrier from the path's start to its end", "definition": "No saddle was found, in r²SCAN+rVV10. The other methods didn't test that.", "eV": {"r²SCAN+rVV10": 0.0}}, {"quantity": "reaction energy", "definition": "The energy of the path's end less that of the reactants apart. It's negative where the step releases energy. The product is the minimum in which this path ends, and may not be the lowest.", "eV": {"r²SCAN+rVV10": -16.2, "rev-vdW-DF2": -14.69, "RPBE": -13.42}, "agreement": "The slab's 2 methods with dispersion agree on the sign, and span 1.51 eV, or 9% of r²SCAN+rVV10's value. RPBE, without dispersion, has the same sign as r²SCAN+rVV10.", "zero_point_term_to_add_eV": {"r²SCAN+rVV10": -0.01}}, {"quantity": "reaction energy to the lowest product found", "definition": "The energy of splitting into the same fragments, to the lowest product of a separate search over sites and conformers, which a learned potential proposed and DFT relaxed. No path to that product was calculated. This case's series take this value. In it Cl65 is bonded to Nb52, Nb64 and Nb63; F66 is bonded to Nb51, Nb62 and Nb63; F67 is bonded to Nb50, Nb62 and Nb61; F68 is bonded to Nb49, Nb61 and Nb64.", "eV": {"r²SCAN+rVV10": -16.73, "rev-vdW-DF2": -15.17, "RPBE": -13.83}, "agreement": "The slab's 2 methods with dispersion agree on the sign, and span 1.56 eV, or 9% of r²SCAN+rVV10's value. RPBE, without dispersion, has the same sign as r²SCAN+rVV10."}], "states": {"about": "All of these are r²SCAN+rVV10's, unless a key names another method. An atom's number is its place in the cell, and a bonded neighbour is any atom within about 1.3 times the sum of the covalent radii, which at a saddle can be a mere contact. Energies count from the surface before the step, with any arriving gas far away. Where a molecule has no bound empty level, its LUMO is a state of its box. A d band's centre is taken from 10 eV below the Fermi level to 5 eV above. The dipole is the whole cell's, and is positive where its positive end is on top.", "in_order": [{"state": "the surface before the step", "is": "a minimum", "bonded_neighbours_Å": {"Nb49": "10 Nb at 2.77 to 3.29"}, "bader_charges_e": {"Nb49": -0.11}, "work_function_eV": 4.67, "d_band_centres_from_the_fermi_level_eV": {"Nb49": 0.74}, "dipole_e_Å": 0.04}, {"state": "the arriving gas", "is": "a molecule of ClF₃", "lengths_Å": {"F67–Cl65": 1.61}, "bonded_neighbours_Å": {"Cl65": "F67 1.61, F66 1.71, F68 1.71", "F67": "Cl65 1.61"}, "bader_charges_e": {"Cl65": 1.31, "F67": -0.37}, "homo_lumo_gap_eV": {"r²SCAN+rVV10": 3.45}}, {"state": "the path's start", "is": "no minimum, but the point from which DFT's free relaxation began, as the potential's search placed it", "energy_eV": -0.35, "lengths_Å": {"F67–Cl65": 1.83, "Nb49–F67": 3.56}}, {"state": "the path's end", "is": "a minimum", "energy_eV": -16.2, "lengths_Å": {"F67–Cl65": 3.97, "Nb49–F67": 2.42}, "bonded_neighbours_Å": {"Nb49": "F68 2.32, F67 2.42, Cl65 2.61, 10 Nb at 2.84 to 3.32", "Cl65": "Nb52 2.57, Nb53 2.59, Nb49 2.61", "F67": "Nb50 2.12, Nb61 2.27, Nb49 2.42"}, "bader_charges_e": {"Nb49": 0.55, "Cl65": -0.7, "F67": -0.78, "sum over the atoms from the gas": -3.04}, "work_function_eV": 4.55, "dipole_e_Å": 0.11, "other_bonds_since_the_reactants": "Nb49–Cl65, Nb49–F68, Nb50–F67, Nb52–Cl65, Nb53–Cl65, Nb53–F66, Nb54–F66, Nb58–F66 and 3 more formed, and Cl65–F66 and Cl65–F68 parted"}]}, "structures": {"about": "Positions in Å of the reacting groups and the atoms that hold them, with the vacuum along +z. The minima and saddles are r²SCAN+rVV10's. The slab is periodic in its plane, so two bonded atoms may be printed a cell apart.", "the path's start": "Nb49 3.81 5.38 12.99; Nb50 2.86 8.06 12.92; Nb52 4.76 2.70 12.91; Nb53 6.66 5.38 12.92; Nb54 5.70 8.07 12.90; Nb58 8.56 8.07 12.90; Nb61 0.96 5.38 12.92; Nb64 1.91 2.69 12.90; Cl65 4.00 5.84 18.29; F66 5.53 6.48 17.76; F67 3.57 5.60 16.53; F68 2.45 5.18 18.70", "the path's end": "Nb49 3.79 5.38 13.05; Nb50 2.84 8.12 12.94; Nb52 4.86 2.59 12.94; Nb53 6.71 5.39 12.99; Nb54 5.61 8.12 12.89; Nb58 8.52 8.10 12.96; Nb61 0.90 5.42 12.99; Nb64 1.95 2.64 12.91; Cl65 5.31 4.26 14.86; F66 7.05 7.14 14.33; F67 2.21 6.68 14.36; F68 2.23 4.20 14.32"}, "notes_on_the_results": {"doubts": ["By the path's end, Cl65–F66 and Cl65–F68 parted too. The search didn't ask for that, and the energies include it."]}, "run_times": ["search for the step's paths with the learned potential PET-MAD and D3(BJ) (68 atoms): 237 s on 16 vCPUs (AMD EPYC).", "starts for a second search with the learned potential PET-MAD and D3(BJ) (68 atoms): 214 s on 8 vCPUs (AMD EPYC).", "searches for saddles and their ends with a learned potential, and not DFT (68 atoms): 12 s on one shared H100.", "r²SCAN+rVV10 relaxation, with the learned potential PET-MAD choosing the steps, 2 runs (64 to 68 atoms): 190 to 223 s each on 16 vCPUs (Intel Xeon 6975P-C).", "r²SCAN+rVV10 single point, with a search for lower electronic states, 4 runs (64 to 68 atoms): 893 to 3,394 s each on 16 vCPUs (AMD EPYC, AMD EPYC 9755, Intel Xeon).", "r²SCAN+rVV10 relaxation of a molecule in the DFT code, with the learned potential PET-MAD choosing the steps (4 atoms): 16 s on 8 vCPUs (AMD EPYC).", "r²SCAN+rVV10 single point of a molecule in the DFT code, with a search for lower electronic states (4 atoms): 16 s on 8 vCPUs (AMD EPYC).", "r²SCAN+rVV10 search for saddles and their ends in the DFT code, with the learned potential PET-MAD choosing the steps (68 atoms): 2,826 s on 16 vCPUs (Intel Xeon).", "rev-vdW-DF2 single point, with a search for lower electronic states, 3 runs (64 to 68 atoms): 300 to 696 s each on 16 vCPUs (AMD EPYC, Intel Xeon 6975P-C).", "RPBE single point, with a search for lower electronic states, 3 runs (64 to 68 atoms): 266 to 598 s each on 16 vCPUs (AMD EPYC, Intel Xeon 6975P-C).", "rev-vdW-DF2 single point of a molecule in the DFT code, with a search for lower electronic states (4 atoms): 15 s on 8 vCPUs (AMD EPYC).", "RPBE single point of a molecule in the DFT code, with a search for lower electronic states (4 atoms): 6 s on 8 vCPUs (AMD EPYC).", "r²SCAN+rVV10 force constants by finite differences in the DFT code, 2 runs (64 to 68 atoms): 268 to 810 s each on 16 vCPUs (AMD EPYC).", "r²SCAN+rVV10 force constants by finite differences in the DFT code (4 atoms): 137 s on 8 vCPUs (Intel Xeon)."]}